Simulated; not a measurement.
{"formula": "Pt3Cu4Au", "space_group": "I4/mmm", "property": "optical response and colour of a metal", "method": {"name": "r²SCAN", "program": "dft", "known_error": "In our tests on 21 metals, its reflectance near 633 nm missed the measured one by 4 percentage points in the median, but by 19 to 28 in copper, TiN and AuAl₂, and in an earlier test by 38 in VN."}, "notes": ["The spectrum is that of independent particles, without local fields or spin–orbit coupling. The free electrons' damping isn't calculated, but taken as 0.1 eV. The transitions between bands are smeared by 0.1 eV, and their lifetimes, which would smooth peaks and dips, are left out.", "A reflectance is a flat surface's at normal incidence, and the colour is that of its mirror reflection in daylight. They and ε are means over polarisations. The film is free-standing and has that mean ε, and the sunlight is AM1.5G. The sphere is far smaller than the wavelength, and a value for a range is a mean over photon energy.", "r²SCAN puts the filled d bands of Cu too high, so any transitions from them begin too low, in a true metal by some tenths of an eV.", "The lowest plasmon is taken as the first energy at which ε₁ rises through zero with an ε₂ under 2, or under 5 if that zero is sharp."], "structure": {"cell": {"a": 3.939, "c": 14.119}, "sites": [["Pt", "2a", 0, 0, 0], ["Pt", "4e", 0, 0, 0.2492], ["Cu", "8g", 0, 0.5, 0.1267], ["Au", "2b", 0, 0, 0.5]], "relaxed_in": "r²SCAN", "starting_structure": "a calculated one from the Alexandria database"}, "values": {"unscreened_plasma_energy_of_free_electrons_eV": 5.29, "least_unscreened_plasma_energy_over_polarisations_eV": 4.95, "polarisation_of_plasmon_and_onset": "none, as they are those of the mean ε", "lowest_plasmon_eV": null, "interband_onset_eV": null, "reflectance_percent": {"450 nm": 57, "550 nm": 58, "633 nm": 63, "650 nm": 65}, "permittivity_at_633_nm": {"ε1": -8.5, "ε2": 16}, "interband_ε2": {"0.5 eV": 88, "0.75 eV": 49, "1 eV": 33, "1.25 eV": 26, "1.5 eV": 24, "2 eV": 15, "3 eV": 12, "5 eV": 5.3}, "plasmonic_quality_−ε1/ε2_at_633_nm": 0.54, "colour_CIELAB": {"L*": 81, "a*": 2, "b*": 1, "C*": 2}, "sunlight_absorbed_by_an_opaque_piece_percent": 32, "daylight_through_a_10_nm_film_percent": 26, "width_of_hyperbolic_range_eV": 0.0, "absorption_of_a_small_sphere_in_water_um2_per_um3": {"400 to 700 nm": 18, "700 to 1350 nm": 4.3}, "mean_interband_ε2_from_800_to_2500_nm": 38}, "ground_state": {"method": "r²SCAN", "program": "dft", "energy_above_hull_meV_per_atom": 13, "magnetic_order": "none"}, "notes_on_the_results": {"notes": ["The free electrons' plasma energy is 5.29 eV (5.5 across c and 4.9 along c). The mean ε₁ first rises through zero at 6.78 eV, but with an ε₂ of 4.1 that is too damped to count as a plasmon. With such a loss a zero counts only if its width is under a fifth of its energy, and this one's width is more than that energy. The mean ε has no plasmon up to 24 eV.", "The mean ε₂ of the transitions between bands is already over 1 at 0.3 eV, the lowest energy that is looked at, so no onset is given.", "At 633 nm, depending on the polarisation, it reflects 60% across c and 69% along c, a contrast of 9 points.", "The absorption of a small sphere of it in water has no strong, clear peak between 0.5 and 5 eV, but rises to 77 μm² per μm³ by 5 eV. The sphere's plasmon needs ε₁ near −3.5 and a small ε₂.", "From 5.64 eV to 7.34 eV, ε₁ is negative for one polarisation and positive for another. But to count as hyperbolic it has to be larger in size than ε₂ in both, and no such range is 0.05 eV wide. Within that stretch it comes nearest at 6.16 eV, where ε is −0.68 + 5.2i across c and 0.59 + 4.5i along c.", "The remaining notes are on the crystal's structure and ground state.", "Spin–orbit coupling takes the ground state's density of states at the Fermi level from 0.36 to 0.44 per eV per atom."]}, "run_times": {"this_property": ["r²SCAN single point with independent-particle optics (8 atoms, 512 k-points, 127 bands, k·p interpolation between the k-points): 1.7 min on 4 vCPUs (AMD EPYC)."]}}